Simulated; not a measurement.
{"step": "CH3N(CH2)CHCN(CH3)CH3* → CH3N(CH)CHCN(CH3)CH3* + H*", "face": "Co(0001)", "about": "Part of a network of reactions for the thermal atomic layer deposition of Co on itself. The slab was cut from the crystal at rev-vdW-DF2's lattice (a = 2.478, c = 4.003 Å), and is 6.0 Å thick, with its lowest 50% of atoms held. It's a magnet in rev-vdW-DF2, with up to 1.7 μB on an atom, and the learned potentials that proposed its structures take no spin. In rev-vdW-DF2's tests of this slab with Cl, CO and an adatom, a finer k-mesh than the energies' moved an energy of adsorption by up to 0.02 eV (1.2%), a wider cell (where the site was the same) by 0.01 eV (0.7%), and more held layers by 0.02 eV (0.9%), where the percentages are of those energies' mean size. r²SCAN+rVV10 makes the clean slab a stronger magnet than rev-vdW-DF2 does (1.80 μB an atom against 1.67), and can stand apart on it: counted from CH₄ and H₂, it puts a C atom 0.67 eV higher, against at most 0.13 on the pure metals without spin.", "method": "Plane-wave PAW DFT in our DFT code. rev-vdW-DF2 made the structures and vibrations, from starts that learned potentials proposed, and r²SCAN+rVV10, optB88-vdW and RPBE are single points on those structures. optB88-vdW is close kin to rev-vdW-DF2, so their agreement shows little, and RPBE has no dispersion, so it binds large fragments too weakly. A star marks what is adsorbed. Each fragment is alone in its cell on a clean face, where a film that grows is crowded and rough. Energies are electronic, with no zero-point energy unless they say so. The slab is Co64, with its lowest 32 atoms held, in a cell of 0.85 nm² by 22.5 Å, with a dipole correction. Its k-mesh is 2×2 shifted for structures and 3×3 shifted for energies, which are extrapolated from a Gaussian smearing of 0.2 eV. Each energy had a search for lower electronic states. rev-vdW-DF2's also tested for a magnet, and the other methods have spin only where it found one. Wavenumbers are with the slab held still, so by the reduced mass the stretch of a bond to one of its atoms is too low, by up to about half where that atom is much the lighter. Reactants and products are each at their lowest found, and apart, from runs that aren't among those timed here. Atoms count as bonded within 1.22 times the sum of their covalent radii plus 0.1 Å, and hollows of different stacking aren't told apart.", "search": "The learned potential PET-MAD began 18 scans and 40 guesses with the bonds half made, and refined the lowest, which it also tried at 24 other places. Another learned potential climbed from 32 copies of the lowest tops. DFT tried 1 of the lowest paths, and a lower one may exist. Moves between sites and conformers are taken to be faster than the step. One calculator jumped between all these structures, which is the likely cause of any warning on its trajectory's energy.", "known_errors": ["Against 15 barriers of small molecules on Ru, Rh, Ir and NiAl, derived from measurements (three are those of functionals that match molecular beams, one of them RPBE), the mean absolute error was 0.41 eV (46% of the mean size) in rev-vdW-DF2, 0.50 (55%) in r²SCAN+rVV10, 0.35 (39%) in optB88-vdW and 0.16 (18%) in RPBE. On average rev-vdW-DF2 put the 7 from the gas 0.56 eV (77%) too low, the 5 splittings on the surface 0.29 eV (31%) too low and the 3 recombinations 0.28 eV (22%) too high. In rev-vdW-DF2, 29 differences between them of over 0.2 eV (0.87 on average) were 58% off, and 86% had the right sign. So rev-vdW-DF2 missed our pass mark (0.2 eV and 25%, with differences under 50% off and 85% right in sign). RPBE met it. Trends between faces are barely tested. No measured case had a halogen, a precursor or a large ligand, or was on Mo or a silicide.", "A random 162 steps were searched again on PET-MAD alone, about three times as hard and from another seed. In rev-vdW-DF2 its top was over 0.1 eV lower (about 14% of a typical barrier) in 24, and that much higher in 11. Only 10 of the lower ones were converged saddles that lead to the products, and those were at most 0.5 eV lower.", "As a test of the program alone, VASP made r²SCAN+rVV10 single points on the same structures for 1099 steps of smaller fragments without spin. Its barriers differed from our DFT code's by a mean 0.004 eV (0.6% of their mean size), and by at most 0.03."], "outcome": "The top is a saddle that was converged on DFT's forces, with a negative curvature along its mode. DFT relaxations from its two sides gave the structures before and after it. Those could stop at 0.05 eV/Å, so either may be a shelf and no true minimum.", "top_above_the_reactants_eV": {"rev-vdW-DF2": 0.51, "r²SCAN+rVV10": 0.58, "optB88-vdW": 0.58, "RPBE": 0.59, "range": "0.08 eV, 14% of their mean size (0.07 eV without RPBE)"}, "reaction_energy_eV": {"rev-vdW-DF2": -0.11, "r²SCAN+rVV10": -0.09, "optB88-vdW": -0.04, "RPBE": -0.04, "range": "0.07 eV, of values near zero (0.07 eV without RPBE)", "signs": "agree"}, "rates": {"about": "By transition-state theory, at kT/h over the highest in free energy of the top and the two sides, with no tunnelling, diffusion or count of equivalent paths. Where two fragments meet, a constant is per site, and is to be multiplied by both coverages. The adsorbate's atoms vibrate harmonically on a rigid slab, with imaginary modes and those under 50 cm⁻¹ raised to that, which understates the entropy of what is loosely bound.", "°C": [200, 300, 400], "forward": {"rev-vdW-DF2_zero_point_change_to_the_top_eV": -0.14, "rev-vdW-DF2_prefactor_over_the_top_at_300_°C_per_s": "6.2e+12", "log10_rate_constant_per_s": {"rev-vdW-DF2": [8.8, 9.6, 10.1], "r²SCAN+rVV10": [8.0, 8.9, 9.5], "optB88-vdW": [8.0, 8.9, 9.5], "RPBE": [8.0, 8.8, 9.5], "range": [0.8, 0.8, 0.6], "range_without_RPBE": [0.8, 0.7, 0.6]}}, "backward": {"rev-vdW-DF2_zero_point_change_to_the_top_eV": -0.02, "rev-vdW-DF2_prefactor_over_the_top_at_300_°C_per_s": "1.3e+13", "log10_rate_constant_per_s": {"rev-vdW-DF2": [6.7, 7.9, 8.7], "r²SCAN+rVV10": [6.1, 7.3, 8.3], "optB88-vdW": [6.7, 7.9, 8.7], "RPBE": [6.6, 7.8, 8.7], "range": [0.6, 0.6, 0.4], "range_without_RPBE": [0.6, 0.6, 0.4]}}}, "in_rev-vdW-DF2": {"apart": {"CH3N(CH2)CHCN(CH3)CH3*": "C to 2 Co; N to 1 Co (×2); C to 1 Co; C to 3 Co", "CH3N(CH)CHCN(CH3)CH3*": "C to 3 Co (×2); N to 1 Co (×2); C to 1 Co", "H*": "H to 3 Co"}, "along_the_path": {"before": {"eV_against_the_top_on_the_structures_mesh": -0.51, "parting_C1–H3_Å": 1.12, "bonded": "C to 2 Co; N to 1 Co (×2); C to 1 Co; C to 3 Co"}, "top": {"eV_against_the_top_on_the_structures_mesh": 0.0, "parting_C1–H3_Å": 1.65, "bonded": "C to 3 Co (×2); H to 1 Co; N to 1 Co (×2); C to 1 Co"}, "after": {"eV_against_the_top_on_the_structures_mesh": -0.51, "parting_C1–H3_Å": 2.78, "bonded": "C to 3 Co (×2); H to 3 Co; N to 1 Co (×2); C to 1 Co"}}, "at_the_top": {"bonds_to_the_slab_Å": {"C1–Co(s)": [1.88, 2.1, 2.12], "H3–Co(s)": [1.53], "N4–Co(s)": [2.0], "C9–Co(s)": [2.03], "C11–Co(s)": [1.94, 2.1, 2.27], "N12–Co(s)": [2.07]}, "own_bonds_Å": {"C1–N4": 1.43, "N4–C5": 1.47, "N4–C9": 1.46, "C9–C11": 1.42, "C11–N12": 1.46, "N12–C13": 1.47, "N12–C17": 1.48}, "bader_charge_e": -0.85, "bader_charges_e": {"C1": -0.02, "N4": -1.01, "C5": 0.3, "C9": 0.16, "C11": -0.04, "N12": -0.98, "C13": 0.29, "C17": 0.3}, "work_function_eV": {"clean": 5.21, "with_it": 3.42}, "d_band_centre_of_the_bonded_atoms_when_clean_eV": -1.39, "moment_of_the_cell_μB": {"clean": 106.89, "with_it": 104.08}, "largest_move_of_a_slab_atom_Å": 0.11, "wavenumbers_cm-1": "843i 99 114 130 158 179 213 220 245 271 275 302 328 337 362 403 438 455 506 538 550 607 768 792 815 877 964 997 1003 1066 1073 1100 1132 1139 1181 1197 1226 1253 1336 1368 1384 1393 1408 1421 1422 1429 1434 1440 1758 2827 2869 2882 2906 2938 2961 2968 2994 2999 3008 3034", "structure_Å": "C1 0.00 0.00 1.47; H2 -0.82 0.37 2.13; H3 -0.28 -1.62 1.56; N4 1.28 0.37 1.98; C5 1.34 1.32 3.11; H6 0.59 2.10 2.95; H7 1.15 0.79 4.06; H8 2.34 1.77 3.12; C9 2.29 -0.67 1.99; H10 2.10 -1.44 2.75; C11 3.60 -0.31 1.57; N12 4.76 -1.00 2.12; C13 4.51 -2.20 2.94; H14 4.09 -1.91 3.93; H15 5.47 -2.72 3.09; H16 3.82 -2.87 2.42; C17 5.69 -0.11 2.84; H18 6.65 -0.62 2.97; H19 5.84 0.82 2.26; H20 5.27 0.16 3.83; Co(s) -0.04 -1.27 0.09; Co(s) -1.23 0.91 0.00; Co(s) 1.24 0.94 0.06; Co(s) 2.51 -1.29 0.07; Co(s) 5.03 -1.27 0.08; Co(s) 3.77 0.94 0.08"}}, "run_times": ["a search for a fragment's poses with the learned potential PET-MAD (84 atoms): 612 s on 16 vCPUs (AMD EPYC).", "a search for a step's saddles with the learned potential PET-MAD (84 atoms): 975 s on 16 vCPUs (AMD EPYC).", "rev-vdW-DF2 search for a saddle and its ends in our DFT code, with the learned potential PET-MAD choosing the steps (84 atoms): 1,076 s on 16 vCPUs (Intel Xeon).", "rev-vdW-DF2 relaxation of a slab in our DFT code (64 atoms): 82 s on 16 vCPUs (Intel Xeon).", "rev-vdW-DF2 single point on a slab in our DFT code, with a search for lower electronic states, 3 runs (64 to 84 atoms): 138 to 335 s each on 16 vCPUs (Intel Xeon).", "r²SCAN+rVV10 single point on a slab in our DFT code, with a search for lower electronic states, 2 runs (64 to 84 atoms): 241 to 322 s each on 16 vCPUs (AMD EPYC).", "optB88-vdW single point on a slab in our DFT code, with a search for lower electronic states, 2 runs (64 to 84 atoms): 192 to 277 s each on 16 vCPUs (AMD EPYC, Intel Xeon).", "RPBE single point on a slab in our DFT code, with a search for lower electronic states, 2 runs (64 to 84 atoms): 124 to 161 s each on 16 vCPUs (AMD EPYC, Intel Xeon).", "searches for saddles and their ends with a learned potential, and not DFT (84 atoms): 10 s on one shared H100.", "rev-vdW-DF2 force constants of an adsorbate by finite differences in our DFT code, 4 runs (84 atoms): 541 to 1,878 s each on 16 vCPUs (AMD EPYC, Intel Xeon)."]}